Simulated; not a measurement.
{"formula": "Sc4V2Zn3C3", "space_group": "C2/c", "property": "plasma frequency and Fermi velocity", "method": {"name": "r²SCAN", "program": "The DFT code and BoltzTraP2 26.3.1", "known_error": "In our tests on 28 metals, its plasma frequencies missed the measured ones by 13% in the median and were mostly too high, most of all in the magnets Fe and FeSn, at 1.7 and 2.6 times the measured."}, "notes": ["BoltzTraP2 interpolated the bands from 3634 irreducible k-points. The sums over the Fermi surface are at 300 K, without spin–orbit coupling. The plasma frequency is Drude's, unscreened. All electrons are taken to have one mean free path λ, which isn't calculated. Correlations that make electrons heavier are left out."], "values": {"plasma_frequency_eV": 1.74, "rms_fermi_velocity_1e5_m_per_s": 1.99, "resistivity_times_mean_free_path_1e-16_ohm_m2": 35.1, "lowest_plasma_frequency_eV": 1.6, "highest_plasma_frequency_eV": 1.84, "resistivity_times_mean_free_path_along_best_axis_1e-16_ohm_m2": 31.7, "resistivity_times_mean_free_path_along_worst_axis_1e-16_ohm_m2": 39.9}, "structure": {"cell": {"a": 9.565, "b": 5.528, "c": 13.874, "beta": 104.52}, "sites": [["Sc", "8f", 0.1196, 0.0697, 0.0989], ["Sc", "8f", 0.2071, 0.0899, 0.4013], ["V", "8f", 0.0656, 0.4095, 0.9316], ["Zn", "4e", 0, 0.8429, 0.25], ["Zn", "8f", 0.1278, 0.4534, 0.2478], ["C", "4c", 0.25, 0.25, 0], ["C", "8f", 0.0748, 0.2754, 0.5003]], "relaxed_in": "r²SCAN", "starting_structure": "a calculated one from the Open Quantum Materials Database"}, "ground_state": {"method": "r²SCAN", "program": "dft", "energy_above_hull_meV_per_atom": 92, "magnetic_order": "none"}, "notes_on_the_results": {"notes": ["The plasma frequency is 1.84 eV at 18° from the normal to the bc plane, 1.77 along b and 1.60 at 18° from c, with a root mean square of 1.74. On their own k-mesh, these sums have 0.43 states per eV and atom at the Fermi level.", "The resistivity times λ is 31.7 × 10⁻¹⁶ Ω m² at 22° from [101], 34.6 along b and 39.9 along [10−1], with a harmonic mean of 35.1."]}, "run_times": {"this_property": ["r²SCAN single point with band energies, 13 runs (24 atoms, 144 k-points): from 19 s (bands at 164 k-points) to 2.6 min (bands at 909 k-points) on 16 vCPUs, summing to 16 min.", "BoltzTraP2, band interpolation and Boltzmann transport, 4 runs (24 atoms, 11 bands): from 2 s (70 irreducible k-points) to 7 s (1,214 irreducible k-points) on 4 vCPUs (AMD EPYC), summing to 14 s.", "BoltzTraP2, band interpolation and Boltzmann transport (24 atoms, 11 bands, 3,634 irreducible k-points): 33 s on 32 vCPUs (Intel Xeon).", "Together these used 4.7 vCPU-hours."]}}